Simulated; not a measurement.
{"series": "recombinative desorption, as the reaction changes (crystal: Ge; face: (001)-2×1; cover of the other sites: H; site: the two atoms of one dimer; strain: strained by +1.5% in its plane)", "what_changes": "the reaction", "about": "These values are gathered from the members' own records, and the series may have further members that aren't given here. A pair of members is compared in the methods that have both. The methods disagree on it if two put it in opposite orders, each by more than any stated margin, and it's otherwise too close to tell if one is within that margin. Signs are counted likewise. A percentage is null where the mean size is within the margin. Agreement between methods doesn't show that they're right.", "quantities": [{"quantity": "the largest rise on the whole way from the reactants to the products, any desorption included, in eV", "methods_and_checks": ["Plane-wave PAW DFT on slabs in the DFT code, with no zero-point terms. A learned potential proposed the structures, r²SCAN+rVV10 converged them, and any other method is a single point on those. This sort of step missed our check against measurements. Against 6 measured barriers to the desorption of H₂ from Si, Ge and diamond, and of HCl and HBr from Ge, with zero-point terms added and the lowest of our mechanisms for each, r²SCAN+rVV10 was off by 0.33 eV on average (15% of their mean size), and too high in 4. On the same structures the error was 0.34 eV (15%) in HSE06-D3(BJ), 0.43 eV (19%) in rev-vdW-DF2, 0.49 eV (21%) in RPBE. Of 8 differences over 0.3 eV between those cases, r²SCAN+rVV10 had the right sign in 8, and was off by 0.63 eV (39%) on average. Most of the references rest on desorption peaks with an assumed prefactor, and are uncertain by about 15%. The largest misses, on diamond, are each for one mechanism. RPBE has no dispersion term, so can put a state that dispersion binds, as it does a large adsorbed molecule, far too high. The methods' agreement is therefore also counted without it. A value “on a cluster” is a hybrid's on the slab, corrected to the named method on a cluster that is cut from it, and so isn't independent of that hybrid's."], "members": [{"member": "Cl* + H* → HCl(g), at the two atoms of one dimer (Ge–Cl and Ge–H)", "note": "No saddle was found.", "r²SCAN+rVV10": 2.12, "HSE06-D3(BJ)": 2.08, "rev-vdW-DF2": 1.72, "RPBE": 1.46, "ωB97M-V on a cluster": 2.16}, {"member": "H* + H* → H₂(g), at the two atoms of one dimer (Ge–H and Ge–H)", "r²SCAN+rVV10": 2.1, "HSE06-D3(BJ)": 2.15, "rev-vdW-DF2": 1.78, "RPBE": 1.86, "ωB97M-V on a cluster": 2.49}], "agreement": {"margin": 0.03, "all methods but RPBE and ωB97M-V on a cluster": {"on_each_member's_sign": {"agree": 2, "disagree": 0}, "on_each_pair's_order": {"agree": 0, "disagree": 0, "too_close_to_tell": 1}}, "all methods": {"on_each_member's_sign": {"agree": 2, "disagree": 0}, "on_each_pair's_order": {"agree": 0, "disagree": 0, "too_close_to_tell": 1}}, "HSE06-D3(BJ) against r²SCAN+rVV10": {"on_each_member's_sign": {"agree": 2, "disagree": 0}, "on_each_pair's_order": {"agree": 0, "disagree": 0, "too_close_to_tell": 1}, "mean_difference": 0.005, "mean_absolute_difference_as_percent_of_the_mean_size": 2.1, "mean_absolute_difference_in_changes_between_members_as_percent_of_their_mean_size": null}, "rev-vdW-DF2 against r²SCAN+rVV10": {"on_each_member's_sign": {"agree": 2, "disagree": 0}, "on_each_pair's_order": {"agree": 0, "disagree": 0, "too_close_to_tell": 1}, "mean_difference": -0.36, "mean_absolute_difference_as_percent_of_the_mean_size": 17.1, "mean_absolute_difference_in_changes_between_members_as_percent_of_their_mean_size": null}, "RPBE against r²SCAN+rVV10": {"on_each_member's_sign": {"agree": 2, "disagree": 0}, "on_each_pair's_order": {"agree": 0, "disagree": 0, "too_close_to_tell": 1}, "mean_difference": -0.45, "mean_absolute_difference_as_percent_of_the_mean_size": 21.3, "mean_absolute_difference_in_changes_between_members_as_percent_of_their_mean_size": null}, "ωB97M-V on a cluster against r²SCAN+rVV10": {"on_each_member's_sign": {"agree": 2, "disagree": 0}, "on_each_pair's_order": {"agree": 0, "disagree": 0, "too_close_to_tell": 1}, "mean_difference": 0.215, "mean_absolute_difference_as_percent_of_the_mean_size": 10.2, "mean_absolute_difference_in_changes_between_members_as_percent_of_their_mean_size": null}}}, {"quantity": "the reaction energy, in eV", "methods_and_checks": ["Plane-wave PAW DFT on slabs in the DFT code, with no zero-point terms. A learned potential proposed the structures, r²SCAN+rVV10 converged them, and any other method is a single point on those. This sort of step missed our check against measurements. Against 6 measured barriers to the desorption of H₂ from Si, Ge and diamond, and of HCl and HBr from Ge, with zero-point terms added and the lowest of our mechanisms for each, r²SCAN+rVV10 was off by 0.33 eV on average (15% of their mean size), and too high in 4. On the same structures the error was 0.34 eV (15%) in HSE06-D3(BJ), 0.43 eV (19%) in rev-vdW-DF2, 0.49 eV (21%) in RPBE. Of 8 differences over 0.3 eV between those cases, r²SCAN+rVV10 had the right sign in 8, and was off by 0.63 eV (39%) on average. Most of the references rest on desorption peaks with an assumed prefactor, and are uncertain by about 15%. The largest misses, on diamond, are each for one mechanism. RPBE has no dispersion term, so can put a state that dispersion binds, as it does a large adsorbed molecule, far too high. The methods' agreement is therefore also counted without it. A value “on a cluster” is a hybrid's on the slab, corrected to the named method on a cluster that is cut from it, and so isn't independent of that hybrid's."], "members": [{"member": "Cl* + H* → HCl(g), at the two atoms of one dimer (Ge–Cl and Ge–H)", "r²SCAN+rVV10": 2.12, "HSE06-D3(BJ)": 2.08, "rev-vdW-DF2": 1.72, "RPBE": 1.46, "ωB97M-V on a cluster": 2.16}, {"member": "H* + H* → H₂(g), at the two atoms of one dimer (Ge–H and Ge–H)", "r²SCAN+rVV10": 1.4, "HSE06-D3(BJ)": 1.4, "rev-vdW-DF2": 0.97, "RPBE": 0.87, "ωB97M-V on a cluster": 1.51}], "agreement": {"margin": 0.03, "all methods but RPBE and ωB97M-V on a cluster": {"on_each_member's_sign": {"agree": 2, "disagree": 0}, "on_each_pair's_order": {"agree": 1, "disagree": 0}}, "all methods": {"on_each_member's_sign": {"agree": 2, "disagree": 0}, "on_each_pair's_order": {"agree": 1, "disagree": 0}}, "HSE06-D3(BJ) against r²SCAN+rVV10": {"on_each_member's_sign": {"agree": 2, "disagree": 0}, "on_each_pair's_order": {"agree": 1, "disagree": 0}, "mean_difference": -0.02, "mean_absolute_difference_as_percent_of_the_mean_size": 1.1, "mean_absolute_difference_in_changes_between_members_as_percent_of_their_mean_size": 5.6}, "rev-vdW-DF2 against r²SCAN+rVV10": {"on_each_member's_sign": {"agree": 2, "disagree": 0}, "on_each_pair's_order": {"agree": 1, "disagree": 0}, "mean_difference": -0.415, "mean_absolute_difference_as_percent_of_the_mean_size": 23.6, "mean_absolute_difference_in_changes_between_members_as_percent_of_their_mean_size": 4.2}, "RPBE against r²SCAN+rVV10": {"on_each_member's_sign": {"agree": 2, "disagree": 0}, "on_each_pair's_order": {"agree": 1, "disagree": 0}, "mean_difference": -0.595, "mean_absolute_difference_as_percent_of_the_mean_size": 33.8, "mean_absolute_difference_in_changes_between_members_as_percent_of_their_mean_size": 18.1}, "ωB97M-V on a cluster against r²SCAN+rVV10": {"on_each_member's_sign": {"agree": 2, "disagree": 0}, "on_each_pair's_order": {"agree": 1, "disagree": 0}, "mean_difference": 0.075, "mean_absolute_difference_as_percent_of_the_mean_size": 4.3, "mean_absolute_difference_in_changes_between_members_as_percent_of_their_mean_size": 9.7}}}]}